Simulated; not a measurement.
{"formula": "C8H16CuIN4S2", "space_group": "C2/c", "property": "orbital make-up of the electronic states", "method": {"name": "r²SCAN+rVV10, with Löwdin's projections of the states", "program": "our DFT code", "known_error": "In our tests on 61 crystals, our DFT code and VASP agreed within 0.05 eV on a centre and 1 point on a share nine times in ten, but another choice of orbitals often changes a share by 10 to 60% of itself, and typically moves a centre by 0.1 eV, or by 0.3 for an early metal's d and 0.7 for a metal's p."}, "notes": ["Our DFT code projects the states on free atoms' orbitals, made orthogonal by Löwdin's method, and our own script averages over energy, so counts and shares are approximate.", "A shell's centre is the mean energy of the middle 80% of its filled states, over all its element's atoms, and its marks are the means around their 10% and 90% points. Its count includes its share of the bonds, so a formally empty shell has one too.", "Energies are from the valence-band top, and states are counted down to −12 eV. A shell may have gaps between its marks, so its centre is a mean and needn't be a level. Weight in a distant band can pull a mark far out, and the centre too.", "The shares of the highest filled and the lowest empty state are means over any states that are degenerate with them. Those within 0.3 eV can differ, since a flatter band nearby can outweigh that state.", "The rest of the states lies in shells that aren't named, such as most elements' outer s, or in no orbital, as between the atoms. Most metals' empty p shells aren't projected on, so their neighbours' counts and shares take in part of that weight.", "These states are calculated without spin–orbit coupling, which would split I 5p.", "The remaining notes are on the crystal's structure and ground state.", "r²SCAN binds monovalent Cu in halides too weakly against divalent Cu and the metal, by 0.3 to 0.5 eV for each Cu atom in our tests against measurement. So it makes the real CuCl, CuBr and CuI unstable, and halides with less Cu too stable.", "r²SCAN+rVV10 puts Cu's and Ag's filled d levels too high, so such a compound's gap is typically 0.6 to 1.1 eV too narrow, and can close."], "caution": "Some of these results are doubtful; see the notes after them.", "structure": {"cell": {"a": 13.69, "b": 7.199, "c": 14.495, "beta": 108.79}, "sites": [["N", "8f", 0.0965, 0.2066, 0.4872], ["N", "8f", 0.1747, 0.4498, 0.5699], ["H", "8f", 0.0701, 0.1311, 0.4248], ["H", "8f", 0.1133, 0.0356, 0.6101], ["H", "8f", 0.1424, 0.3202, 0.1432], ["H", "8f", 0.1465, 0.3277, 0.6905], ["H", "8f", 0.1709, 0.2718, 0.0342], ["H", "8f", 0.2248, 0.0512, 0.5726], ["H", "8f", 0.2249, 0.2007, 0.313], ["H", "8f", 0.2276, 0.1631, 0.8586], ["Cu", "4e", 0, 0.3637, 0.25], ["C", "8f", 0.1132, 0.3889, 0.483], ["C", "8f", 0.159, 0.1277, 0.5805], ["C", "8f", 0.1913, 0.3584, 0.0992], ["C", "8f", 0.1935, 0.3023, 0.6431], ["S", "8f", 0.0662, 0.4719, 0.883], ["I", "4e", 0, 0.0087, 0.25]], "relaxed_in": "r²SCAN+rVV10", "starting_structure": "a measured one from the Crystallography Open Database"}, "values": {"filled_shells": {"N 2p": {"electrons_per_atom": 3.3, "centre_eV": -5.82, "lower_mark_eV": -10.3, "upper_mark_eV": -1.2}, "H 1s": {"electrons_per_atom": 0.6, "centre_eV": -6.3, "lower_mark_eV": -9.9, "upper_mark_eV": -3.1}, "Cu 3d": {"electrons_per_atom": 9.8, "centre_eV": -1.0, "lower_mark_eV": -2.4, "upper_mark_eV": -0.1}, "C 2p": {"electrons_per_atom": 2.7, "centre_eV": -6.22, "lower_mark_eV": -9.1, "upper_mark_eV": -4.4}, "S 3p": {"electrons_per_atom": 4.4, "centre_eV": -2.62, "lower_mark_eV": -6.1, "upper_mark_eV": -0.3}, "I 5p": {"electrons_per_atom": 5.6, "centre_eV": -1.78, "lower_mark_eV": -2.9, "upper_mark_eV": -0.3}}, "shares_within_0.3_eV_of_the_valence_band_top_percent": {"Cu 3d": 55, "S 3p": 22, "I 5p": 15, "C 2p": 2, "N 2p": 2, "the rest": 5}, "shares_within_0.3_eV_of_the_conduction_band_bottom_percent": {"C 2p": 41, "N 2p": 23, "H 1s": 9, "S 3p": 6, "I 5p": 1, "the rest": 20}, "shares_of_the_highest_filled_state_percent": {"Cu 3d": 51, "S 3p": 26, "I 5p": 15, "N 2p": 2, "C 2p": 1, "the rest": 4}, "shares_of_the_lowest_empty_state_percent": {"C 2p": 39, "N 2p": 22, "H 1s": 12, "S 3p": 4, "the rest": 22}}, "ground_state": {"method": "r²SCAN+rVV10", "program": "our DFT code", "energy_above_hull_meV_per_atom": 149, "magnetic_order": "none"}, "notes_on_the_results": {"notes": ["What a shell has below the lowest energy that is counted, as in the 2s bands of N, O and F, is left out, so its count can be short. That limit may run through a band here, so the marks and centres of N 2p may depend on it."]}, "run_times": {"this_property": ["Our DFT code, r²SCAN+rVV10 single point with density of states (64 atoms, 4×4×4 k-mesh, 9×9×9 k-mesh for the density of states): 7.9 min on 16 vCPUs (Intel Xeon)."]}}